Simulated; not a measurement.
{"material": "P4/mcc NbTe₄(110) on Pbcn W₂C(101)", "family": "joints between two conductors", "design": {"substrate": "W2C", "film": "NbTe4", "fit": 1}, "method": "One abrupt interface between two stoichiometric slabs in vacuum, at 0 K, with the film strained to the substrate. Indices are on the axes of each space group's standard setting. Each crystal was relaxed beforehand in r²SCAN+rVV10 in VASP. The learned potential PET-MAD ranked its faces and endings, and with D3 chose the arrangement, and but for magnetic metals and some other magnets set the film's thinning and inner displacements and each slab's far face, which DFT holds as they are. r²SCAN+rVV10 in our DFT code (PAW, 480 eV, dipole correction) relaxed up to 6 Å on each side of the interface, and the same atoms of each slab alone, for up to three pairs of endings. The values are those of the pair with the highest work of separation less the cost of its two cuts, which is the potential's less what the bare slabs gain in DFT.", "check_against_measurements": {"summary": "The works were compared with published values for 30 pairs. The 6 pairs of solid elements, whose values rest on estimated surface energies, were 0.27 J/m² off (root mean square), but the 24 of a metal on a carbide, nitride or boride, mostly measured as liquid drops and then raised by 28% (the median by which the solid metals' calculated surface energies exceed their liquids' measured surface tensions), were 1.3 J/m² too high on average, and their differences hardly beat predicting none (1.15 against 1.26 J/m²). The work functions of 41 faces, nearly all of elements, were 0.31 eV off, and 0.11 eV too low on average. Works between other compounds, and the distance, are unchecked. About a fifth of the library was added after this comparison: most of its magnets, ordered alloys and semimetals, every crystal of over 24 atoms, and those with Pr, Nd or a noble gas.", "properties": {"work of separation": {"bar": "missed, with an error in a change of 1.18 J/m², against a bar of 0.45 and 1.44 for predicting no change", "least_change_taken_as_resolved": "1.45 J/m²"}, "contact potential": {"bar": "missed, with an error in a change of 0.41 eV, against a bar of 0.30 and 0.82 for predicting no change", "least_change_taken_as_resolved": "0.45 eV"}}}, "warnings": ["Nothing tests how far the two crystals would react in time, or whether this interface could be grown. Other faces, endings or oxygen contents can give very different values."], "caution": "Some of these results are doubtful; see the notes after them.", "substrate": {"formula": "W2C", "space_group": "Pbcn", "lattice_lengths_A": [4.705, 6.063, 5.194], "face": "(101)", "cells_in_the_ending": 1, "outer_planes_before_relaxing": "W, W₂ at 1.2 Å, WC₂ at 1.5 Å, W at 1.7 Å (the cut goes through a plane of W₂, and leaves it partly filled, with W)", "on_the_relaxed_bare_face": "each element's outermost atom lies at a depth of 0.0 Å for W and 0.7 Å for C", "bare_work_function_eV": 4.28}, "film": {"formula": "NbTe4", "space_group": "P4/mcc", "lattice_lengths_A": [6.55, 6.55, 6.895], "face": "(110)", "cells_in_the_ending": 1, "outer_planes_before_relaxing": "Te₂, Te₂ at 1.3 Å, Nb₂ at 2.2 Å", "on_the_relaxed_bare_face": "each element's outermost atom lies at a depth of 0.0 Å for Te and 2.4 Å for Nb", "note": "The lattice lengths are the unstrained crystal's, and the bare levels the strained film's.", "bare_work_function_eV": 4.14}, "fit": "2 cells of NbTe₄(110) on 3 of W₂C(101), with [001] along [10-1], in 127.5 Å² and 186 atoms; the film is strained by +1.7% and −1.8% in the plane and +0.6% along its normal", "values": {"work_of_separation_J_per_m2": 2.17, "shortest_distance_across_A": 2.64, "contact_potential_eV": -0.14}, "standard_errors": {}, "definitions": {"work_of_separation_J_per_m2": "The energy to part the interface into two relaxed slabs, with the film still strained.", "shortest_distance_across_A": "The shortest distance between an atom of the substrate and one of the film.", "contact_potential_eV": "The film's work function less the substrate's, on the bare faces that join."}, "search": ["the learned potential PET-MAD, with D3's dispersion, relaxed 30 placings of 3 pairs of endings, and has a work of separation of 2.18 J/m² for this one", "W₂C ends, before relaxing and in one cell of its face, in W, W₂ at 1.2 Å, WC₂ at 1.5 Å, W at 1.7 Å (the cut goes through a plane of W₂, and leaves it partly filled, with W)", "NbTe₄ ends, before relaxing and in one cell of its face, in Te₂, Te₂ at 1.3 Å, Nb₂ at 2.2 Å"], "other_endings": ["in the same DFT with W₂C ending in W₂, WC₂ at 0.4 Å, W at 0.6 Å, W₂ at 1.8 Å, which ranks 0.30 J/m² behind: contact potential −0.40 eV and work of separation 1.78 J/m², with a bare work function of 4.54 eV for W₂C and Te–W nearest across (its joined cell's furthest atom, of Te, moved 2.73 Å; less sure, for a rearranged joined cell and the start of a reaction or of mixing)", "in the same DFT with W₂C ending in WC₂, W₂ at 0.5 Å, W₂ at 1.7 Å, WC₂ at 2.1 Å (the cut goes through a plane of W₂C₂, and leaves it partly filled, with WC₂), which ranks 0.87 J/m² behind: contact potential −0.42 eV and work of separation 1.29 J/m², with a bare work function of 4.56 eV for W₂C and Te–W nearest across (its joined cell's furthest atom, of Te, moved 2.15 Å; less sure, for a rearranged joined cell and the start of a reaction or of mixing)"], "bonding": "shortest distance across 2.64 Å (Te–W, the film's atom first); contacts within 1.17 times their covalent radii and 0.7 Å of both atoms' shortest: Te–W 18.0 per nm² at 2.64–3.12 Å, Nb–W 2.4 per nm² at 2.95–3.42 Å", "structure": {"cell_A": [[0.0, 7.008, 0.0], [-18.189, 0.0, 0.0], [0.0, 0.0, 40.32]], "symbols": "W C C W W W W C C W W W W C C W W W W C C W W W W C C W W W W C C W W W W C C W W W W C C W W W W C C W W W W C C W W W W C C W W W W C C W W W W C C W W W W C C W W W W C C W W W W C C W W W W C C W W W W C C W W W W C C W W W W C C W W W W C C W W W Te Te Te Te Nb Nb Te Te Te Te Te Te Te Te Nb Nb Te Te Te Te Te Te Te Te Nb Nb Te Te Te Te Te Te Te Te Nb Nb Te Te Te Te Te Te Te Te Nb Nb Te Te Te Te Te Te Te Te Nb Nb Te Te Te Te", "substrate_atoms": 126, "positions_from_the_learned_potential_A": [[-11.32, 2.89, 7.36], [-9.98, 1.39, 7.15], [-11.45, 4.93, 7.3], [-11.37, 6.92, 7.7], [-8.53, 0.17, 7.86], [-9.8, 4.92, 8.76], [-6.82, 4.83, 8.89], [-8.33, 3.45, 8.96], [-6.81, 6.94, 9.09], [-6.81, 2.06, 9.27], [-9.82, 2.04, 9.3], [-8.33, 6.78, 10.52], [-11.36, 6.78, 10.57], [-9.84, 5.33, 10.81], [-11.38, 1.85, 10.8], [-11.39, 3.93, 11.07], [-8.35, 3.88, 11.14], [-9.84, 1.73, 12.26], [-6.81, 1.69, 12.31], [-8.36, 0.27, 12.56], [-6.8, 3.78, 12.56], [-6.81, 5.86, 12.82], [-9.84, 5.82, 12.87], [-8.33, 3.67, 14.01], [-11.38, 3.61, 14.06], [-9.8, 2.2, 14.3], [-11.37, 5.72, 14.29], [-11.37, 0.81, 14.55], [-8.33, 0.71, 14.65], [-9.83, 5.6, 15.71], [-6.77, 5.53, 15.84], [-8.3, 4.13, 16.07], [-6.87, 0.61, 16.15], [-6.72, 2.69, 16.35], [-9.78, 2.68, 16.35], [-8.51, 0.45, 17.58], [-11.21, 0.51, 17.33], [-9.94, 5.96, 17.87], [-11.34, 2.53, 17.86], [-11.47, 4.59, 18.15], [-8.44, 4.62, 18.06], [-9.76, 2.35, 19.13], [-5.25, 2.89, 7.36], [-3.91, 1.39, 7.15], [-5.39, 4.93, 7.3], [-5.3, 6.92, 7.7], [-2.47, 0.17, 7.86], [-3.73, 4.92, 8.76], [-0.76, 4.83, 8.89], [-2.27, 3.45, 8.96], [-0.75, 6.94, 9.09], [-0.74, 2.06, 9.27], [-3.76, 2.04, 9.3], [-2.27, 6.78, 10.52], [-5.29, 6.78, 10.57], [-3.77, 5.33, 10.81], [-5.32, 1.85, 10.8], [-5.33, 3.93, 11.07], [-2.29, 3.88, 11.14], [-3.78, 1.73, 12.26], [-0.74, 1.69, 12.31], [-2.3, 0.27, 12.56], [-0.73, 3.78, 12.56], [-0.74, 5.86, 12.82], [-3.78, 5.82, 12.87], [-2.28, 3.65, 14.01], [-5.33, 3.59, 14.06], [-3.77, 2.17, 14.3], [-5.32, 5.69, 14.31], [-5.33, 0.76, 14.59], [-2.26, 0.74, 14.64], [-3.77, 5.54, 15.73], [-0.71, 5.54, 15.84], [-2.25, 4.11, 16.09], [-0.73, 0.64, 16.13], [-0.65, 2.73, 16.33], [-3.77, 2.66, 16.34], [-2.4, 0.41, 17.44], [-5.19, 0.41, 17.4], [-3.82, 5.96, 17.9], [-5.32, 2.39, 17.95], [-5.35, 4.48, 17.98], [-2.41, 4.49, 18.14], [-3.56, 2.24, 19.02], [-17.38, 2.89, 7.36], [-16.04, 1.39, 7.15], [-17.52, 4.93, 7.3], [-17.43, 6.92, 7.7], [-14.59, 0.17, 7.86], [-15.86, 4.92, 8.76], [-12.88, 4.83, 8.89], [-14.4, 3.45, 8.96], [-12.87, 6.94, 9.09], [-12.87, 2.06, 9.27], [-15.88, 2.04, 9.3], [-14.39, 6.78, 10.52], [-17.42, 6.78, 10.57], [-15.9, 5.33, 10.81], [-17.44, 1.85, 10.8], [-17.46, 3.93, 11.07], [-14.41, 3.88, 11.14], [-15.9, 1.73, 12.26], [-12.87, 1.69, 12.31], [-14.42, 0.27, 12.56], [-12.86, 3.78, 12.56], [-12.87, 5.86, 12.82], [-15.9, 5.82, 12.87], [-14.4, 3.69, 13.99], [-17.46, 3.62, 14.05], [-15.9, 2.21, 14.27], [-17.45, 5.72, 14.31], [-17.44, 0.79, 14.59], [-14.4, 0.77, 14.62], [-15.89, 5.64, 15.73], [-12.84, 5.59, 15.77], [-14.36, 4.18, 16.05], [-12.89, 0.69, 16.07], [-12.76, 2.78, 16.33], [-15.88, 2.72, 16.29], [-14.55, 0.52, 17.42], [-17.35, 0.51, 17.55], [-15.9, 6.05, 17.95], [-17.4, 2.53, 17.9], [-17.34, 4.59, 17.82], [-14.37, 4.67, 18.02], [-15.59, 2.45, 18.93], [-2.82, 3.99, 33.16], [-10.73, 0.49, 33.17], [-9.37, 3.99, 32.18], [-4.18, 0.49, 32.17], [-11.32, 2.24, 30.94], [-11.32, 5.75, 30.94], [-4.42, 3.99, 30.26], [-9.12, 0.49, 30.26], [-10.49, 3.99, 28.77], [-3.05, 0.49, 28.77], [-7.64, 3.99, 28.67], [-5.9, 0.48, 28.67], [-4.62, 3.98, 27.32], [-8.91, 0.49, 27.32], [-6.77, 2.24, 26.47], [-6.77, 5.74, 26.47], [-8.91, 3.99, 25.63], [-4.62, 0.48, 25.62], [-6.12, 4.0, 24.26], [-7.31, 0.46, 24.26], [-3.13, 4.3, 23.96], [-10.41, 6.99, 23.72], [-9.52, 3.48, 21.96], [-4.18, 0.95, 21.56], [-11.39, 1.41, 21.52], [-11.46, 5.49, 21.53], [-4.1, 4.55, 20.6], [-8.98, 0.01, 20.56], [-7.22, 3.35, 20.05], [-1.2, 0.83, 19.88], [-11.92, 3.99, 33.16], [-1.64, 0.49, 33.17], [-0.27, 3.99, 32.18], [-13.28, 0.49, 32.17], [-2.22, 2.24, 30.94], [-2.22, 5.75, 30.94], [-13.51, 3.99, 30.26], [-0.02, 0.49, 30.26], [-1.39, 3.99, 28.77], [-12.14, 0.49, 28.77], [-16.73, 3.99, 28.67], [-15.0, 0.48, 28.67], [-13.72, 3.98, 27.32], [-18.01, 0.49, 27.32], [-15.86, 2.24, 26.47], [-15.86, 5.74, 26.47], [-18.01, 3.99, 25.63], [-13.72, 0.48, 25.62], [-14.89, 3.94, 24.37], [-16.76, 0.54, 24.35], [-12.0, 3.49, 23.6], [-1.46, 0.88, 23.76], [-17.98, 4.29, 22.89], [-13.63, 0.07, 22.6], [-2.08, 2.88, 21.72], [-2.05, 5.9, 21.85], [-13.14, 3.47, 20.29], [-16.2, 0.79, 20.85], [-0.48, 4.5, 20.09], [-12.76, 6.8, 19.42]], "relaxed_positions_A": [[-11.32, 2.89, 7.36], [-9.98, 1.39, 7.15], [-11.45, 4.93, 7.3], [-11.37, 6.92, 7.7], [-8.53, 0.17, 7.86], [-9.8, 4.92, 8.76], [-6.82, 4.83, 8.89], [-8.33, 3.45, 8.96], [-6.81, 6.94, 9.09], [-6.81, 2.06, 9.27], [-9.82, 2.04, 9.3], [-8.33, 6.78, 10.52], [-11.36, 6.78, 10.57], [-9.84, 5.33, 10.81], [-11.38, 1.85, 10.8], [-11.39, 3.93, 11.07], [-8.35, 3.88, 11.14], [-9.84, 1.73, 12.26], [-6.81, 1.69, 12.31], [-8.36, 0.27, 12.56], [-6.8, 3.78, 12.56], [-6.81, 5.86, 12.82], [-9.84, 5.82, 12.87], [-8.33, 3.64, 14.02], [-11.38, 3.59, 14.05], [-9.81, 2.17, 14.32], [-11.38, 5.7, 14.29], [-11.37, 0.78, 14.58], [-8.32, 0.7, 14.64], [-9.82, 5.58, 15.72], [-6.78, 5.51, 15.81], [-8.3, 4.1, 16.08], [-6.88, 0.59, 16.15], [-6.7, 2.7, 16.39], [-9.78, 2.65, 16.37], [-8.49, 0.42, 17.58], [-11.22, 0.46, 17.35], [-9.93, 5.94, 17.88], [-11.34, 2.49, 17.86], [-11.45, 4.57, 18.19], [-8.5, 4.56, 18.06], [-9.82, 2.29, 19.2], [-5.25, 2.89, 7.36], [-3.91, 1.39, 7.15], [-5.39, 4.93, 7.3], [-5.3, 6.92, 7.7], [-2.47, 0.17, 7.86], [-3.73, 4.92, 8.76], [-0.76, 4.83, 8.89], [-2.27, 3.45, 8.96], [-0.75, 6.94, 9.09], [-0.74, 2.06, 9.27], [-3.76, 2.04, 9.3], [-2.27, 6.78, 10.52], [-5.29, 6.78, 10.57], [-3.77, 5.33, 10.81], [-5.32, 1.85, 10.8], [-5.33, 3.93, 11.07], [-2.29, 3.88, 11.14], [-3.78, 1.73, 12.26], [-0.74, 1.69, 12.31], [-2.3, 0.27, 12.56], [-0.73, 3.78, 12.56], [-0.74, 5.86, 12.82], [-3.78, 5.82, 12.87], [-2.28, 3.63, 14.02], [-5.31, 3.58, 14.05], [-3.77, 2.15, 14.31], [-5.33, 5.69, 14.31], [-5.33, 0.77, 14.64], [-2.24, 0.73, 14.64], [-3.76, 5.54, 15.74], [-0.72, 5.52, 15.83], [-2.25, 4.1, 16.09], [-0.73, 0.62, 16.12], [-0.64, 2.74, 16.37], [-3.77, 2.63, 16.35], [-2.38, 0.44, 17.44], [-5.23, 0.4, 17.4], [-3.8, 5.98, 17.9], [-5.31, 2.38, 17.98], [-5.27, 4.48, 17.95], [-2.42, 4.48, 18.15], [-3.56, 2.26, 19.06], [-17.38, 2.89, 7.36], [-16.04, 1.39, 7.15], [-17.52, 4.93, 7.3], [-17.43, 6.92, 7.7], [-14.59, 0.17, 7.86], [-15.86, 4.92, 8.76], [-12.88, 4.83, 8.89], [-14.4, 3.45, 8.96], [-12.87, 6.94, 9.09], [-12.87, 2.06, 9.27], [-15.88, 2.04, 9.3], [-14.39, 6.78, 10.52], [-17.42, 6.78, 10.57], [-15.9, 5.33, 10.81], [-17.44, 1.85, 10.8], [-17.46, 3.93, 11.07], [-14.41, 3.88, 11.14], [-15.9, 1.73, 12.26], [-12.87, 1.69, 12.31], [-14.42, 0.27, 12.56], [-12.86, 3.78, 12.56], [-12.87, 5.86, 12.82], [-15.9, 5.82, 12.87], [-14.41, 3.66, 14.01], [-17.46, 3.6, 14.04], [-15.9, 2.18, 14.28], [-17.46, 5.69, 14.32], [-17.45, 0.77, 14.6], [-14.39, 0.75, 14.62], [-15.88, 5.59, 15.74], [-12.86, 5.55, 15.76], [-14.36, 4.13, 16.06], [-12.88, 0.65, 16.07], [-12.76, 2.75, 16.35], [-15.89, 2.67, 16.32], [-14.53, 0.48, 17.41], [-17.36, 0.47, 17.5], [-15.89, 6.02, 17.95], [-17.37, 2.48, 17.96], [-17.33, 4.56, 17.82], [-14.36, 4.62, 18.02], [-15.56, 2.38, 18.95], [-2.88, 4.03, 33.23], [-10.79, 0.53, 33.23], [-9.42, 4.03, 32.24], [-4.24, 0.53, 32.24], [-11.37, 2.28, 31.01], [-11.37, 5.79, 31.01], [-4.47, 4.03, 30.32], [-9.17, 0.53, 30.32], [-10.54, 4.03, 28.84], [-3.1, 0.53, 28.83], [-7.69, 4.03, 28.73], [-5.96, 0.52, 28.73], [-4.68, 4.03, 27.39], [-8.97, 0.53, 27.39], [-6.82, 2.28, 26.54], [-6.82, 5.78, 26.54], [-8.97, 4.04, 25.69], [-4.68, 0.52, 25.69], [-6.1, 4.05, 24.35], [-7.49, 0.49, 24.34], [-3.15, 4.33, 23.97], [-10.44, 6.96, 23.76], [-9.46, 3.42, 21.99], [-4.21, 0.97, 21.61], [-11.37, 1.39, 21.55], [-11.43, 5.42, 21.5], [-4.13, 4.56, 20.61], [-8.96, -0.08, 20.55], [-7.25, 3.22, 19.99], [-1.17, 0.83, 19.88], [-11.97, 4.03, 33.23], [-1.69, 0.53, 33.23], [-0.33, 4.03, 32.24], [-13.33, 0.53, 32.24], [-2.28, 2.28, 31.01], [-2.28, 5.79, 31.01], [-13.57, 4.03, 30.32], [-0.08, 0.53, 30.32], [-1.45, 4.03, 28.84], [-12.2, 0.53, 28.83], [-16.79, 4.03, 28.73], [-15.05, 0.52, 28.73], [-13.77, 4.03, 27.39], [-18.06, 0.53, 27.39], [-15.92, 2.28, 26.54], [-15.92, 5.78, 26.54], [-18.06, 4.04, 25.69], [-13.77, 0.52, 25.69], [-14.93, 3.99, 24.46], [-16.78, 0.57, 24.43], [-12.03, 3.49, 23.59], [-1.46, 0.87, 23.76], [-18.04, 4.29, 22.91], [-13.6, 0.04, 22.59], [-2.09, 2.88, 21.73], [-2.05, 5.92, 21.81], [-13.21, 3.43, 20.31], [-16.15, 0.74, 20.94], [-0.5, 4.47, 20.09], [-12.77, 6.75, 19.43]], "largest_force_eV_per_A": 0.06}, "notes_on_the_results": {"warnings": ["The joined cell has rearranged, moving an atom of Te in NbTe₄ by 3.4 Å, and another search could end elsewhere.", "In the joined cell, through much of the slab of NbTe₄, some distances between neighbours have changed by about 0.5 Å beyond any strain, so it may no longer have the structure that is named."]}, "run_times": ["structure search with the learned potential PET-MAD and D3 (186 atoms): 428 s on 16 vCPUs (AMD EPYC).", "r²SCAN+rVV10 relaxation of a slab in our DFT code, 7 runs (60 to 186 atoms): 121 to 1,995 s each on 16 vCPUs (AMD EPYC).", "r²SCAN+rVV10 single point of a slab in our DFT code, 3 runs (186 atoms): 205 to 338 s each on 60 vCPUs (AMD EPYC, Intel Xeon).", "r²SCAN+rVV10 single point of a slab in our DFT code, 4 runs (60 to 126 atoms): 61 to 157 s each on 16 vCPUs (AMD EPYC)."]}